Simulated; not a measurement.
{"formula": "Cs2CdGeS4", "space_group": "Fddd", "property": "electric field gradients and quadrupole couplings", "method": {"name": "r²SCAN+rVV10", "program": "dft", "known_error": "In our tests on 74 crystals, 83 quadrupole couplings of various elements lay typically 10% from the measured ones, and within 25% four times in five, though small ones can be far off."}, "notes": ["The gradients are for atoms at rest. Vzz is the tensor's principal value of largest size. A coupling is the size of eQVzz/h, for the isotope's tabulated quadrupole moment Q (Stone, IAEA, INDC(NDS)-0833, 2021).", "The remaining notes are on the crystal's structure and ground state.", "The gap in r²SCAN+rVV10 is typically 20 to 30% too narrow, by our tests."], "caution": "Some of these results are doubtful; see the notes after them.", "values": {"sites": {"Cs": {"Vzz_1e21_V_per_m2": 9.98, "asymmetry": 0.4, "isotope": "133Cs", "quadrupole_coupling_size_MHz": 0.828, "highest_NQR_line_MHz": 0.175}, "Cd": {"Vzz_1e21_V_per_m2": -5.82, "asymmetry": 0.22}, "Ge": {"Vzz_1e21_V_per_m2": -0.28, "asymmetry": 0.92, "isotope": "73Ge", "quadrupole_coupling_size_MHz": 1.33, "highest_NQR_line_MHz": 0.206}, "S": {"Vzz_1e21_V_per_m2": 12.6, "asymmetry": 0.72, "Vzz_axis": "towards a neighbouring Ge", "isotope": "33S", "quadrupole_coupling_size_MHz": 21.2, "highest_NQR_line_MHz": 11.5}}}, "structure": {"origin_choice": 2, "cell": {"a": 6.219, "b": 13.384, "c": 24.472}, "sites": [["Cs", "16g", 0.125, 0.125, 0.3019], ["Cd", "8a", 0.125, 0.125, 0.125], ["Ge", "8b", 0.125, 0.125, 0.625], ["S", "32h", 0.0885, 0.2796, 0.8235]], "relaxed_in": "r²SCAN+rVV10", "starting_structure": "a calculated one from the Alexandria database"}, "ground_state": {"method": "r²SCAN+rVV10", "program": "dft", "energy_above_hull_meV_per_atom": 43, "magnetic_order": "none"}, "notes_on_the_results": {"notes": ["By Löwdin's projections, S's p orbital along the axis of Vzz holds 1.33 electrons, and the two across it 1.71 each on average. These counts move charge from anions to cations, so they compare only between sites with like neighbours, and to about 0.03 electron. In our tests such counts followed large changes of a gradient, but not always those of about 10%.", "Where the asymmetry is near 1, Vzz's sign and axis say little."]}, "run_times": {"this_property": ["r²SCAN+rVV10 single point with electric field gradients (16 atoms, 80 k-points): 10 s on 16 vCPUs (Intel Xeon).", "r²SCAN+rVV10 single point (16 atoms, 80 k-points): 18 s on 16 vCPUs (Intel Xeon).", "Together these used 7.5 vCPU-minutes."]}}